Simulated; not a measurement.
{"material": "P-3m1 Co₂AlSi₂(01-11) on Fd-3m ZrW₂(100)", "family": "joints between two conductors", "design": {"substrate": "ZrW2", "film": "Co2AlSi2", "fit": 1}, "method": "One abrupt interface between two stoichiometric slabs in vacuum, at 0 K, with the film strained to the substrate. Each crystal was relaxed beforehand in r²SCAN+rVV10 in VASP. The learned potential PET-MAD ranked its faces and endings, and with D3 chose the arrangement, and but for a ferromagnet set the film's thinning and inner displacements and each slab's far face, which DFT holds as they are. r²SCAN+rVV10 in our DFT code (PAW, 480 eV, dipole correction) relaxed up to 6 Å on each side of the interface, and the same atoms of each slab alone, for up to three pairs of endings. The values are those of the pair with the highest work of separation less what its two cuts cost in the potential.", "check_against_measurements": {"summary": "The works were compared with published values for 30 pairs. The 6 pairs of solid elements, whose values rest on estimated surface energies, were 0.27 J/m² off (root mean square), but the 24 of a metal on a carbide, nitride or boride, mostly measured as liquid drops and then raised by 28% (the median by which the solid metals' calculated surface energies exceed their liquids' measured surface tensions), were 1.3 J/m² too high on average, and their differences hardly beat predicting none (1.15 against 1.26 J/m²). The work functions of 41 faces, nearly all of elements, were 0.31 eV off, and 0.11 eV too low on average. Works between other compounds, and the distance, are unchecked. About a fifth of the library was added after this comparison: most of its magnets, ordered alloys and semimetals, every crystal of over 24 atoms, and those with Pr, Nd or a noble gas.", "properties": {"work of separation": {"bar": "missed, with an error in a change of 1.18 J/m², against a bar of 0.45 and 1.44 for predicting no change", "least_change_taken_as_resolved": "1.45 J/m²"}, "contact potential": {"bar": "missed, with an error in a change of 0.41 eV, against a bar of 0.30 and 0.82 for predicting no change", "least_change_taken_as_resolved": "0.45 eV"}}}, "warnings": ["Nothing tests whether the two crystals would react, or whether this interface could be grown. Other faces, endings or oxygen contents can give very different values."], "caution": "Some of these results are doubtful; see the notes after them.", "substrate": {"formula": "ZrW2", "space_group": "Fd-3m", "lattice_lengths_A": [7.607, 7.607, 7.607], "face": "(100)", "cells_in_the_ending": 1, "outer_planes_before_relaxing": "W₂, Zr at 1.0 Å, W₂ at 1.9 Å, Zr at 2.9 Å", "bare_work_function_eV": 4.18}, "film": {"formula": "Co2AlSi2", "space_group": "P-3m1", "lattice_lengths_A": [3.884, 3.884, 4.58], "face": "(01-11)", "cells_in_the_ending": 1, "outer_planes_before_relaxing": "Si, Co at 0.4 Å, Al at 0.9 Å, Co at 1.3 Å", "bare_work_function_eV": 4.69}, "fit": "4 cells of Co₂AlSi₂(01-11) on 3 of ZrW₂(100), with [2-1-10] along [001], in 86.8 Å² and 163 atoms; the film is strained by +0.4% and −2.1% in the plane and +0.6% along its normal", "values": {"work_of_separation_J_per_m2": 4.67, "shortest_distance_across_A": 2.39, "contact_potential_eV": 0.51}, "standard_errors": {}, "definitions": {"work_of_separation_J_per_m2": "The energy to part the interface into two relaxed slabs, with the film still strained.", "shortest_distance_across_A": "The shortest distance between an atom of the substrate and one of the film.", "contact_potential_eV": "The film's work function less the substrate's, on the bare faces that join."}, "search": ["the learned potential PET-MAD, with D3's dispersion, relaxed 32 placings of 2 pairs of endings, and has a work of separation of 4.88 J/m² for this one", "ZrW₂ ends, before relaxing and in one cell of its face, in W₂, Zr at 1.0 Å, W₂ at 1.9 Å, Zr at 2.9 Å", "Co₂AlSi₂ ends, before relaxing and in one cell of its face, in Si, Co at 0.4 Å, Al at 0.9 Å, Co at 1.3 Å"], "other_endings": ["in the same DFT with ZrW₂ ending in Zr, W₂ at 1.0 Å, Zr at 1.9 Å, W₂ at 2.9 Å, which ranks 0.59 J/m² behind: contact potential +1.03 eV and work of separation 4.07 J/m²"], "bonding": "shortest distance across 2.39 Å (Si–W, the film's atom first); contacts within 1.17 times their covalent radii and 0.7 Å of both atoms' shortest: Si–W 17.3 per nm² at 2.39–2.89 Å, Co–W 16.1 per nm² at 2.46–3.19 Å, Al–W 10.4 per nm² at 2.58–2.91 Å, Si–Zr 5.8 per nm² at 2.74–3.04 Å, Co–Zr 3.5 per nm² at 2.93–3.34 Å, Al–Zr 3.5 per nm² at 2.96–3.20 Å", "structure": {"cell_A": [[5.379, 5.379, 0.0], [-10.758, 5.379, 0.0], [0.0, 0.0, 40.32]], "symbols": "Zr W W Zr W W Zr W W Zr W W Zr W W Zr W W Zr W W Zr W W Zr W W Zr W W Zr W W Zr W W Zr W W Zr W W Zr W W Zr W W Zr W W Zr W W Zr W W Zr W W Zr W W Si Co Al Co Si Si Co Al Co Si Si Co Al Co Si Si Co Al Co Si Si Co Al Co Si Si Co Al Co Si Si Co Al Co Si Si Co Al Co Si Si Co Al Co Si Si Co Al Co Si Si Co Al Co Si Si Co Al Co Si Si Co Al Co Si Si Co Al Co Si Si Co Al Co Si Si Co Al Co Si Si Co Al Co Si Si Co Al Co Si Si Co Al Co Si Si Co Al Co Si", "substrate_atoms": 63, "positions_from_the_learned_potential_A": [[-5.37, 8.07, 7.36], [-2.68, 6.71, 8.12], [-8.06, 4.05, 8.12], [0.01, 5.37, 9.02], [-4.03, 8.07, 9.97], [-1.34, 8.07, 9.97], [-2.69, 5.38, 10.91], [-5.38, 9.42, 11.87], [0.0, 6.71, 11.87], [-2.69, 8.07, 12.82], [-1.34, 5.38, 13.77], [-4.03, 5.38, 13.77], [0.0, 8.06, 14.73], [-2.7, 6.7, 15.71], [-2.69, 9.38, 15.7], [-5.36, 5.37, 16.62], [-4.02, 8.08, 17.63], [-1.33, 8.07, 17.6], [-2.68, 5.32, 18.74], [-5.64, 9.52, 19.45], [-0.09, 6.6, 19.36], [0.01, 2.69, 7.36], [-8.06, 6.71, 8.12], [2.7, 4.05, 8.12], [-5.37, 5.37, 9.02], [1.35, 2.69, 9.97], [-6.72, 8.07, 9.97], [-8.07, 5.38, 10.91], [0.0, 4.04, 11.87], [-5.38, 6.71, 11.87], [2.69, 2.69, 12.82], [-6.72, 5.38, 13.77], [-9.41, 5.38, 13.77], [-5.36, 8.07, 14.7], [-8.09, 6.69, 15.63], [2.67, 4.05, 15.62], [-0.0, 0.01, 16.62], [1.32, 2.64, 17.5], [-6.74, 8.11, 17.39], [-8.08, 5.33, 18.49], [0.31, 3.99, 19.54], [-5.58, 6.76, 19.2], [-5.37, 2.69, 7.36], [2.7, 6.71, 8.12], [-2.68, 4.05, 8.12], [-5.37, 10.75, 9.02], [-4.03, 2.69, 9.97], [-1.34, 2.69, 9.97], [2.69, 5.38, 10.91], [-5.38, 4.04, 11.87], [0.0, 1.34, 11.87], [-2.69, 2.69, 12.82], [4.03, 5.38, 13.77], [1.34, 5.38, 13.77], [-0.02, 2.69, 14.72], [-2.67, 1.39, 15.7], [-2.66, 4.04, 15.74], [-0.02, 5.35, 16.64], [-4.02, 2.71, 17.61], [-1.32, 2.68, 17.73], [2.67, 5.37, 18.4], [-5.28, 4.09, 19.55], [0.32, 1.28, 19.66], [-8.31, 4.43, 32.96], [-6.11, 4.92, 32.68], [-1.08, 7.96, 32.58], [-4.3, 3.11, 31.84], [-7.39, 6.2, 31.42], [-5.65, 4.45, 30.49], [-0.66, 7.54, 30.07], [-3.81, 2.61, 29.6], [-6.93, 5.73, 29.12], [-1.93, 8.81, 28.75], [-0.2, 7.07, 27.76], [-8.65, 4.76, 27.36], [-6.41, 5.21, 26.89], [-1.47, 8.34, 26.42], [-4.55, 3.34, 26.01], [-8.18, 4.31, 25.06], [-5.89, 4.7, 24.66], [-0.9, 7.8, 24.2], [-4.07, 2.84, 23.72], [-7.22, 5.97, 23.3], [-5.5, 4.19, 22.44], [-0.35, 7.41, 21.81], [-1.02, 5.13, 21.42], [-6.71, 5.49, 21.11], [-1.98, 8.27, 20.21], [-2.93, 1.74, 32.96], [-0.73, 2.23, 32.68], [4.3, 5.27, 32.58], [-9.68, 5.8, 31.84], [-2.02, 3.51, 31.42], [-0.27, 1.76, 30.49], [4.72, 4.85, 30.07], [-9.18, 5.3, 29.6], [-1.55, 3.04, 29.12], [3.44, 6.12, 28.75], [-5.57, 9.76, 27.76], [-3.27, 2.07, 27.36], [-1.03, 2.52, 26.89], [3.91, 5.65, 26.42], [-9.93, 6.03, 26.01], [-2.81, 1.6, 25.05], [-0.51, 2.01, 24.64], [4.4, 5.14, 24.19], [-9.45, 5.57, 23.71], [-1.79, 3.24, 23.27], [-0.03, 1.58, 22.41], [-5.73, 9.98, 22.02], [-6.3, 7.77, 21.53], [-1.27, 2.77, 20.99], [3.59, 5.85, 20.9], [-5.62, 7.12, 32.96], [-3.42, 7.61, 32.68], [-3.77, 5.27, 32.58], [-1.61, 5.8, 31.84], [-4.71, 8.89, 31.42], [-2.96, 7.14, 30.49], [-3.35, 4.85, 30.07], [-1.12, 5.3, 29.6], [-4.24, 8.42, 29.12], [-4.62, 6.12, 28.75], [-2.88, 4.38, 27.76], [-5.96, 7.45, 27.36], [-3.72, 7.9, 26.89], [-4.16, 5.65, 26.42], [-1.86, 6.03, 26.01], [-5.5, 6.98, 25.04], [-3.18, 7.37, 24.63], [-3.65, 5.12, 24.12], [-1.42, 5.59, 23.68], [-4.45, 8.67, 23.33], [-2.62, 7.09, 22.41], [-3.17, 4.35, 21.86], [-3.38, 2.46, 20.33], [-4.02, 8.12, 20.97], [-4.36, 5.94, 21.11], [-0.24, 4.43, 32.96], [1.96, 4.92, 32.68], [1.61, 2.58, 32.58], [-6.99, 8.49, 31.84], [0.67, 6.2, 31.42], [2.42, 4.45, 30.49], [2.03, 2.16, 30.07], [-6.5, 7.99, 29.6], [1.14, 5.73, 29.12], [0.75, 3.43, 28.75], [-8.26, 7.07, 27.76], [-0.58, 4.76, 27.36], [1.66, 5.21, 26.89], [1.22, 2.96, 26.42], [-7.24, 8.72, 26.01], [-0.13, 4.31, 25.02], [2.17, 4.67, 24.67], [1.74, 2.42, 24.17], [-6.79, 8.27, 23.72], [0.89, 5.99, 23.31], [2.53, 4.2, 22.41], [-8.57, 7.33, 21.84], [-8.95, 5.01, 21.3], [1.41, 5.62, 21.1], [-8.03, 8.05, 19.67]], "relaxed_positions_A": [[-5.37, 8.07, 7.36], [-2.68, 6.71, 8.12], [-8.06, 4.05, 8.12], [0.01, 5.37, 9.02], [-4.03, 8.07, 9.97], [-1.34, 8.07, 9.97], [-2.69, 5.38, 10.91], [-5.38, 9.42, 11.87], [0.0, 6.71, 11.87], [-2.69, 8.07, 12.82], [-1.34, 5.38, 13.77], [-4.03, 5.38, 13.77], [0.0, 8.06, 14.73], [-2.7, 6.71, 15.7], [-2.69, 9.38, 15.69], [-5.36, 5.35, 16.64], [-4.02, 8.08, 17.63], [-1.32, 8.06, 17.59], [-2.67, 5.28, 18.71], [-5.62, 9.54, 19.47], [-0.07, 6.58, 19.35], [0.01, 2.69, 7.36], [-8.06, 6.71, 8.12], [2.7, 4.05, 8.12], [-5.37, 5.37, 9.02], [1.35, 2.69, 9.97], [-6.72, 8.07, 9.97], [-8.07, 5.38, 10.91], [0.0, 4.04, 11.87], [-5.38, 6.71, 11.87], [2.69, 2.69, 12.82], [-6.72, 5.38, 13.77], [-9.41, 5.38, 13.77], [-5.36, 8.06, 14.71], [-8.08, 6.69, 15.64], [2.67, 4.04, 15.63], [0.0, 0.0, 16.63], [1.32, 2.65, 17.5], [-6.74, 8.1, 17.42], [-8.08, 5.3, 18.52], [0.27, 3.99, 19.53], [-5.57, 6.75, 19.24], [-5.37, 2.69, 7.36], [2.7, 6.71, 8.12], [-2.68, 4.05, 8.12], [-5.37, 10.75, 9.02], [-4.03, 2.69, 9.97], [-1.34, 2.69, 9.97], [2.69, 5.38, 10.91], [-5.38, 4.04, 11.87], [0.0, 1.34, 11.87], [-2.69, 2.69, 12.82], [4.03, 5.38, 13.77], [1.34, 5.38, 13.77], [-0.02, 2.69, 14.72], [-2.67, 1.37, 15.69], [-2.67, 4.04, 15.72], [-0.02, 5.34, 16.63], [-4.03, 2.7, 17.61], [-1.32, 2.67, 17.71], [2.67, 5.38, 18.41], [-5.29, 4.09, 19.57], [0.28, 1.3, 19.67], [-8.3, 4.45, 33.01], [-6.1, 4.94, 32.73], [-1.07, 7.98, 32.62], [-4.29, 3.13, 31.89], [-7.39, 6.23, 31.47], [-5.64, 4.48, 30.54], [-0.65, 7.56, 30.11], [-3.8, 2.63, 29.64], [-6.92, 5.75, 29.17], [-1.93, 8.83, 28.79], [-0.19, 7.09, 27.81], [-8.64, 4.79, 27.4], [-6.4, 5.23, 26.94], [-1.47, 8.37, 26.47], [-4.54, 3.37, 26.06], [-8.18, 4.34, 25.1], [-5.88, 4.72, 24.69], [-0.89, 7.82, 24.25], [-4.08, 2.86, 23.73], [-7.2, 5.99, 23.33], [-5.49, 4.21, 22.45], [-0.35, 7.44, 21.82], [-1.04, 5.16, 21.42], [-6.71, 5.52, 21.1], [-1.98, 8.22, 20.17], [-2.92, 1.76, 33.01], [-0.72, 2.25, 32.73], [4.3, 5.29, 32.62], [-9.67, 5.82, 31.89], [-2.01, 3.54, 31.47], [-0.26, 1.79, 30.54], [4.72, 4.87, 30.11], [-9.18, 5.32, 29.64], [-1.54, 3.06, 29.17], [3.45, 6.14, 28.79], [-5.57, 9.78, 27.81], [-3.27, 2.1, 27.4], [-1.02, 2.54, 26.94], [3.91, 5.68, 26.47], [-9.92, 6.06, 26.06], [-2.82, 1.63, 25.1], [-0.51, 2.04, 24.68], [4.41, 5.17, 24.22], [-9.45, 5.61, 23.72], [-1.78, 3.28, 23.31], [-0.04, 1.59, 22.43], [-5.72, 9.99, 22.02], [-6.29, 7.8, 21.54], [-1.28, 2.79, 21.03], [3.58, 5.87, 20.94], [-5.61, 7.14, 33.01], [-3.41, 7.63, 32.73], [-3.76, 5.29, 32.62], [-1.6, 5.82, 31.89], [-4.7, 8.92, 31.47], [-2.95, 7.17, 30.54], [-3.34, 4.87, 30.11], [-1.11, 5.32, 29.64], [-4.23, 8.44, 29.17], [-4.62, 6.14, 28.79], [-2.88, 4.4, 27.81], [-5.95, 7.48, 27.4], [-3.71, 7.92, 26.94], [-4.16, 5.68, 26.47], [-1.85, 6.06, 26.06], [-5.5, 7.02, 25.08], [-3.18, 7.41, 24.67], [-3.64, 5.15, 24.16], [-1.42, 5.63, 23.69], [-4.46, 8.7, 23.38], [-2.6, 7.17, 22.44], [-3.18, 4.34, 21.88], [-3.39, 2.46, 20.34], [-4.01, 8.13, 20.95], [-4.29, 5.95, 21.1], [-0.23, 4.45, 33.01], [1.97, 4.94, 32.73], [1.61, 2.6, 32.62], [-6.98, 8.51, 31.89], [0.68, 6.23, 31.47], [2.43, 4.48, 30.54], [2.03, 2.18, 30.11], [-6.49, 8.01, 29.64], [1.15, 5.75, 29.17], [0.76, 3.45, 28.79], [-8.26, 7.09, 27.81], [-0.58, 4.79, 27.4], [1.67, 5.23, 26.94], [1.22, 2.99, 26.47], [-7.23, 8.75, 26.06], [-0.14, 4.34, 25.07], [2.17, 4.7, 24.7], [1.74, 2.45, 24.21], [-6.8, 8.29, 23.74], [0.9, 6.0, 23.32], [2.54, 4.22, 22.44], [-8.59, 7.35, 21.8], [-8.94, 5.02, 21.34], [1.4, 5.62, 21.11], [-8.05, 8.03, 19.66]], "largest_force_eV_per_A": 0.062}, "notes_on_the_results": {"known_limit": "The crystals have begun to react or mix, which the values include, where atoms have lost at least half of their shortest bonds to their own crystal and are bonded to the other: 1 Si of Co₂AlSi₂ (from Co to W). Where a line on other endings gives only their values, their warnings weren't printed. Such an ending may have a field, charge in its bands, next to no gap or rearranged atoms, as about half of those in a test of junctions did.", "warnings": ["The interface has rearranged, moving an atom of Si in Co₂AlSi₂ by 2.1 Å. The work includes that, and another search could end elsewhere."]}, "run_times": ["structure search with the learned potential PET-MAD and D3 (163 atoms): 385 s on 16 vCPUs (AMD EPYC).", "r²SCAN+rVV10 relaxation of a slab in our DFT code, 5 runs (63 to 163 atoms): 59 to 1,174 s each on 16 vCPUs (AMD EPYC, Intel Xeon).", "r²SCAN+rVV10 single point of a slab in our DFT code, 2 runs (163 atoms): 324 to 386 s each on 60 vCPUs (AMD EPYC).", "r²SCAN+rVV10 single point of a slab in our DFT code, 3 runs (63 to 100 atoms): 78 to 113 s each on 16 vCPUs (AMD EPYC)."]}